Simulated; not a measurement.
{"formula": "NaSbS2", "space_group": "C2/c", "property": "point defect", "of": {"defect": "Ni on Sb's site"}, "method": {"name": "HSE06 supercell at one k-point, with the atoms held where r²SCAN left them after a search in PBEsol, and corrected for its size", "program": "VASP 6.6.1, with our DFT code for the band gap and the permittivities, and pydefect 0.10.1 for the correction", "known_error": "Twelve levels of V to Ni in five semiconductors, none an oxide or halide, lay 0.2 eV too near the valence band on average and up to 0.75."}, "notes": ["Charges from +1 to −3 were calculated, in a supercell of 48 atoms whose images lie 10.8 Å apart. There, at one mean-value k-point, away from Γ, VASP relaxed 28 defect structures with PBEsol, and then, with r²SCAN, the best at each charge that the defect held. A relaxation stops, often at its first step in the second functional, once it is predicted to gain under 4 meV more in the first or 8 meV in the second, and that gain is counted. One that runs out of steps may have up to 50 meV left. The size correction (after Kumagai and Oba) uses a static permittivity of 9 to 54 by axis.", "Where Ni has a partly filled d or f shell, its levels are less sure, since its structures and spins come from semilocal functionals, and a hybrid too can misplace such a shell.", "Only the nearest neighbours are listed, so longer bonds may be left out.", "The remaining notes are on the crystal's structure and ground state.", "The gap in r²SCAN is typically 20 to 30% too narrow, by our tests."], "caution": "Some of these results are doubtful; see the notes after them.", "structure": {"cell": {"a": 8.285, "b": 8.328, "c": 6.863, "beta": 124.58}, "sites": [["Na", "4e", 0, 0.1343, 0.25], ["Sb", "4e", 0, 0.6015, 0.25], ["S", "8f", 0.2213, 0.4114, 0.2407]], "relaxed_in": "r²SCAN", "starting_structure": "a measured one from the Crystallography Open Database"}, "values": {"host_band_gap_eV": 1.57, "stable_charges": [0, -1], "further_charges_may_be_stable": true, "transition_levels": [{"charges": "0/-1", "above_valence_band_eV": null, "below_conduction_band_eV": null}]}, "ground_state": {"method": "r²SCAN", "program": "our DFT code", "energy_above_hull_meV_per_atom": 0, "magnetic_order": "none"}, "notes_on_the_results": {"notes": ["VASP then ran HSE06 on six of the defect's structures and on the perfect cell, with the atoms held. Those are the states that were stable in r²SCAN or might become so, with any other spin that lay lowest in PBEsol but that neither of the two could hold, and the hybrid hasn't tested any other charge. The valence-band top is the perfect cell's highest level, moved by r²SCAN's step from its k-point to the true top, and the gap of 1.6 eV is HSE06's by our DFT code. These values leave out spin–orbit coupling, which narrows the ground state's gap by 0.05 eV.", "As the Fermi level rises through the gap, the defect's charge goes from 0 to −1. (0/−1) isn't settled: at a charge of 0, a further hole may well be held like the one before it, but this method can't show by how much. It isn't known whether the defect can turn positive.", "Counting from the valence-band top, the study from r²SCAN's energies, in the same gap, has (0/−1) at 0.30 eV; (−1/−3) at 1.34 eV.", "At a charge of −1, with two unpaired electrons and 85% of the atoms' spin on one Ni, it has 4 S at 2.30 to 2.39 Å, where Sb had 4 S at 2.45 to 2.78 Å, and lies 0.5 Å off the site.", "At a charge of −3, HSE06 leaves a force of 0.8 eV/Å, net of any in the perfect cell, on an atom of a localised state that misses being stable by 0.19 eV, so that state might gain up to some tenths of an eV by relaxing.", "These further numbers aren't settled. By HSE06's own states, at +1, 0, −1, −2 and −3, (0/−1) lies 0.04 eV inside the valence band. The energy of so spread a hole depends on the cell. At its one k-point, the perfect crystal's highest filled level lies 0.27 eV below the valence-band top, and the hole gains up to 0.11 eV by exchange with itself.", "The remaining notes are on the crystal's structure and ground state.", "The crystal's relaxation began in space group P-1 with 8 atoms in the primitive cell, and ended within 0.03 Å of the higher symmetry of space group C2/c."]}, "run_times": {"this_property": ["Our DFT code, r²SCAN single point, 2 runs (8 atoms): 5 s (4×4×4 k-mesh) and 21 s (240 k-points) on 4 vCPUs (Intel Xeon 6975P-C).", "Our DFT code, r²SCAN single point with band energies, 2 runs (8 atoms): 7 s (100 k-points, bands at 4 k-points) and 15 s (4×4×4 k-mesh, bands at 198 k-points) on 4 vCPUs (Intel Xeon 6975P-C).", "Our DFT code, HSE06 single point with band energies (8 atoms, 100 k-points, bands at 2 k-points): 1.7 min on 16 vCPUs (AMD EPYC).", "Our DFT code, r²SCAN DFPT Γ-point phonons, permittivity and Born charges with their ground state (8 atoms, 150 k-points, 448-point k-mesh for the density and further k-points of its own for the field's response): 2.0 min on 16 vCPUs (AMD EPYC).", "pydefect, finite-size charge corrections, 40 runs: 2 to 4 s each on 4 vCPUs (AMD EPYC), summing to 1.7 min.", "Its runs, timed or not, include those on the perfect crystal, and the semilocal search for the defect's structures."]}}